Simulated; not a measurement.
{"formula": "FeRh4Zn2Sn", "space_group": "P4/mmm", "property": "Bader charges", "method": {"name": "r²SCAN, with Bader's analysis of the density", "program": "our DFT code", "known_error": "In our tests on over 100 crystals, our DFT code's and VASP's mean charges of an element differed by 0.01 e in the median, and by about 0.3 e at most, in perchlorates, where our DFT code's match a calculation with all the electrons."}, "notes": ["A Bader charge is not an oxidation state: in a salt it's usually smaller, and in an alloy it also counts how the atoms share the space.", "Our own script averages the atoms' charges, and gives any maximum of the density on a bond between two like atoms of a non-metal or metalloid to those atoms.", "Electrons between the atoms, as in an electride, count as an atom's unless the density has a maximum there.", "The values leave out spin–orbit coupling.", "The remaining notes are on the crystal's structure and ground state.", "r²SCAN puts the magnetic metals Cr, Fe and Co too low in energy beside many of their compounds, so one that has been made can seem unstable, most of all where that element is among its competing phases.", "r²SCAN can give a metal moments that are too large, or that the real one lacks, and can choose the wrong order."], "values": {"mean_charges_e": {"Fe": 0.75, "Rh": -0.62, "Zn": 0.46, "Sn": 0.81}, "mean_basin_volumes_Å3": {"Fe": 10.4, "Rh": 16.6, "Zn": 10.7, "Sn": 14.2}}, "structure": {"cell": {"a": 4.3, "c": 6.093}, "sites": [["Fe", "1a", 0, 0, 0], ["Rh", "4i", 0, 0.5, 0.2427], ["Zn", "1b", 0, 0, 0.5], ["Zn", "1c", 0.5, 0.5, 0], ["Sn", "1d", 0.5, 0.5, 0.5]], "relaxed_in": "r²SCAN", "starting_structure": "a calculated one from the Open Quantum Materials Database"}, "ground_state": {"method": "r²SCAN", "program": "our DFT code", "energy_above_hull_meV_per_atom": 8, "magnetic_order": "ferromagnetic"}, "run_times": {"this_property": ["Our DFT code, r²SCAN single point with Bader charges (8 atoms, 784 k-points, spin-polarised): 80 s on 4 vCPUs (AMD EPYC)."]}}